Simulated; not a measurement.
{"series": "The I2 stacking fault on (0 0 0 1) in wurtzite ZnO, by normal strain", "what_changes": "the normal strain", "about": "These values are gathered from the members' own records, and the series may have further members that aren't given here. A pair of members is compared in the methods that have both. The methods disagree on it if two put it in opposite orders, each by more than any stated margin, and it's otherwise too close to tell if one is within that margin. Signs are counted likewise. A percentage is null where the mean size is within the margin. Agreement between methods doesn't show that they're right.", "quantities": [{"quantity": "the fault's energy, in mJ/m²", "methods_and_checks": [{"for": ["−3% of normal strain", "+3% of normal strain"], "about": "r²SCAN relaxed a member in the DFT code, with plane waves and PAW, and any other functional is a single point on that structure, scaled to its own volume but for HSE06 and TASK. The strain lies along the normal, with the plane's lattice held. Every functional's energy is at r²SCAN's constant normal stress, and counts the work done against that, which is most of the strain's effect, so their agreement on it says little. Against measured intrinsic, I2 and single Shockley faults in 20 semiconductors, the median error was 10% (6 mJ/m²) in r²SCAN, 11% in HSE06, 18% in PBEsol and 29% in LDA. r²SCAN missed by a factor of 1.7 to 4.6 in ZnO, where it was low, and in GaN, InN, BeO, ZnS and ZnSe, where it was high. Other stackings' energies weren't checked. The effect of strain or of carriers hasn't been checked against measurements."}, {"for": ["none"], "about": "r²SCAN relaxed a member in the DFT code, with plane waves and PAW, and any other functional is a single point on that structure, scaled to its own volume but for HSE06 and TASK. Against measured intrinsic, I2 and single Shockley faults in 20 semiconductors, the median error was 10% (6 mJ/m²) in r²SCAN, 11% in HSE06, 18% in PBEsol and 29% in LDA. r²SCAN missed by a factor of 1.7 to 4.6 in ZnO, where it was low, and in GaN, InN, BeO, ZnS and ZnSe, where it was high. Other stackings' energies weren't checked."}], "members": [{"member": "−3% of normal strain", "r2SCAN": 87.9, "HSE06": 106.0, "PBEsol": 69.7, "LDA": 64.2}, {"member": "none", "r2SCAN": 68.4, "HSE06": 81.9, "PBEsol": 53.6, "LDA": 51.5}, {"member": "+3% of normal strain", "r2SCAN": 54.1, "HSE06": 63.9, "PBEsol": 41.8, "LDA": 41.9}], "agreement": {"margin": 2.0, "all methods": {"on_each_member's_sign": {"agree": 3, "disagree": 0}, "on_each_pair's_order": {"agree": 3, "disagree": 0}}, "HSE06 against r2SCAN": {"on_each_member's_sign": {"agree": 3, "disagree": 0}, "on_each_pair's_order": {"agree": 3, "disagree": 0}, "mean_difference": 13.8, "mean_absolute_difference_as_percent_of_the_mean_size": 19.7, "mean_absolute_difference_in_changes_between_members_as_percent_of_their_mean_size": 24.6}, "PBEsol against r2SCAN": {"on_each_member's_sign": {"agree": 3, "disagree": 0}, "on_each_pair's_order": {"agree": 3, "disagree": 0}, "mean_difference": -15.1, "mean_absolute_difference_as_percent_of_the_mean_size": 21.5, "mean_absolute_difference_in_changes_between_members_as_percent_of_their_mean_size": 17.5}, "LDA against r2SCAN": {"on_each_member's_sign": {"agree": 3, "disagree": 0}, "on_each_pair's_order": {"agree": 3, "disagree": 0}, "mean_difference": -17.6, "mean_absolute_difference_as_percent_of_the_mean_size": 25.1, "mean_absolute_difference_in_changes_between_members_as_percent_of_their_mean_size": 34.0}}}, {"quantity": "the narrowing of the gap in the repeated cell, in eV", "methods_and_checks": [{"for": ["−3% of normal strain", "+3% of normal strain"], "about": "Repeating the fault confines an edge that it doesn't bind, which lessens a narrowing or makes it negative. A lone fault has no such part. r²SCAN relaxed a member in the DFT code, with plane waves and PAW, and any other functional is a single point on that structure, scaled to its own volume but for HSE06 and TASK. Against 12 measured falls of an exciton's energy at stacking faults, HSE06's narrowing had a median error of 23% (0.03 eV). It was within 15% for six of seven faults in 4H-SiC and 78% too large for the (4,1) fault, and 31 to 52% too small in GaN, ZnO and GaAs. Other boundaries' levels weren't checked. Cells half as long again moved five narrowings by 0.02 eV (14%) on average, and more than doubled 3C-SiC's, which is polar. The effect of strain or of carriers hasn't been checked against measurements."}, {"for": ["none"], "about": "Repeating the fault confines an edge that it doesn't bind, which lessens a narrowing or makes it negative. A lone fault has no such part. r²SCAN relaxed a member in the DFT code, with plane waves and PAW, and any other functional is a single point on that structure, scaled to its own volume but for HSE06 and TASK. Against 12 measured falls of an exciton's energy at stacking faults, HSE06's narrowing had a median error of 23% (0.03 eV). It was within 15% for six of seven faults in 4H-SiC and 78% too large for the (4,1) fault, and 31 to 52% too small in GaN, ZnO and GaAs. Other boundaries' levels weren't checked. Cells half as long again moved five narrowings by 0.02 eV (14%) on average, and more than doubled 3C-SiC's, which is polar."}], "members": [{"member": "−3% of normal strain", "HSE06": 0.103, "r2SCAN": 0.087, "TASK": 0.122}, {"member": "none", "HSE06": 0.064, "r2SCAN": 0.053, "TASK": 0.076}, {"member": "+3% of normal strain", "HSE06": 0.042, "r2SCAN": 0.034, "TASK": 0.05}], "agreement": {"margin": 0.01, "all methods": {"on_each_member's_sign": {"agree": 3, "disagree": 0}, "on_each_pair's_order": {"agree": 3, "disagree": 0}}, "r2SCAN against HSE06": {"on_each_member's_sign": {"agree": 3, "disagree": 0}, "on_each_pair's_order": {"agree": 3, "disagree": 0}, "mean_difference": -0.0117, "mean_absolute_difference_as_percent_of_the_mean_size": 16.7, "mean_absolute_difference_in_changes_between_members_as_percent_of_their_mean_size": 13.1}, "TASK against HSE06": {"on_each_member's_sign": {"agree": 3, "disagree": 0}, "on_each_pair's_order": {"agree": 3, "disagree": 0}, "mean_difference": 0.013, "mean_absolute_difference_as_percent_of_the_mean_size": 18.7, "mean_absolute_difference_in_changes_between_members_as_percent_of_their_mean_size": 18.0}}}]}